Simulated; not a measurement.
{"formula": "FeTaTe4", "space_group": "Pmn2_1", "property": "electric field gradients and quadrupole couplings", "method": {"name": "r²SCAN+rVV10", "program": "dft", "known_error": "In our tests on 74 crystals, none a known magnet or with a U, 83 quadrupole couplings lay typically 10% from the measured ones, but small ones can be far off, and in four salts with nearly degenerate d orbitals Fe's Mössbauer splittings were mostly 1.6 to 3 times too large."}, "notes": ["The gradients are for atoms at rest. Vzz is the tensor's principal value of largest size. A coupling is the size of eQVzz/h, for the isotope's tabulated quadrupole moment Q (Stone, IAEA, INDC(NDS)-0833, 2021). A site's number counts its element's sites in the structure's order.", "Spin–orbit coupling is left out, which can move the gradients at and beside Ta and Te. In our tests it moved some heavy elements' by next to nothing, and Bi's in Bi₂Se₃ by over half.", "The gradients are those of the magnetic state, whose order, uneven filling of the orbitals or slight distortion can give a site a gradient or an asymmetry that the structure's symmetry forbids. Where it makes a site's atoms differ, the largest is given. An NQR line leaves out the hyperfine field of that order, which would split it.", "The remaining notes are on the crystal's structure and ground state.", "r²SCAN+rVV10 can give a metal moments that are too large, or that the real one lacks, and can choose the wrong order."], "caution": "Some of these results are doubtful; see the notes after them.", "values": {"sites": {"Fe1": {"Vzz_1e21_V_per_m2": -8.65, "asymmetry": 0.04}, "Fe2": {"Vzz_1e21_V_per_m2": -8.17, "asymmetry": 0.04}, "Ta1": {"Vzz_1e21_V_per_m2": -13.1, "asymmetry": 0.56, "Vzz_axis": "at 33° to its shortest bond (to Te)", "isotope": "181Ta", "quadrupole_coupling_size_MHz": 1005, "highest_NQR_line_MHz": 208}, "Ta2": {"Vzz_1e21_V_per_m2": -13.4, "asymmetry": 0.65, "Vzz_axis": "at 32° to its shortest bond (to Te)", "isotope": "181Ta", "quadrupole_coupling_size_MHz": 1029, "highest_NQR_line_MHz": 211}, "Te1": {"Vzz_1e21_V_per_m2": -8.77, "asymmetry": 0.66}, "Te2": {"Vzz_1e21_V_per_m2": 18.8, "asymmetry": 0.8}, "Te3": {"Vzz_1e21_V_per_m2": 11.2, "asymmetry": 0.65}, "Te4": {"Vzz_1e21_V_per_m2": 18.6, "asymmetry": 0.74}, "Te5": {"Vzz_1e21_V_per_m2": 12.0, "asymmetry": 0.9}, "Te6": {"Vzz_1e21_V_per_m2": -27.0, "asymmetry": 0.01}, "Te7": {"Vzz_1e21_V_per_m2": -9.47, "asymmetry": 0.71}, "Te8": {"Vzz_1e21_V_per_m2": -25.4, "asymmetry": 0.09}}}, "structure": {"cell": {"a": 3.668, "b": 12.533, "c": 13.406}, "sites": [["Fe", "2a", 0, 0.0393, 0], ["Fe", "2a", 0, 0.2577, 0.4866], ["Ta", "2a", 0, 0.5557, 0.9996], ["Ta", "2a", 0, 0.7713, 0.4901], ["Te", "2a", 0, 0.0661, 0.3988], ["Te", "2a", 0, 0.1707, 0.8477], ["Te", "2a", 0, 0.3516, 0.1046], ["Te", "2a", 0, 0.3877, 0.642], ["Te", "2a", 0, 0.5673, 0.3873], ["Te", "2a", 0, 0.6973, 0.8512], ["Te", "2a", 0, 0.8477, 0.0873], ["Te", "2a", 0, 0.9158, 0.6359]], "relaxed_in": "r²SCAN+rVV10", "starting_structure": "a guess, made by putting other elements into another crystal's structure, and relaxing or resizing it with learned potentials"}, "ground_state": {"method": "r²SCAN+rVV10", "program": "dft", "energy_above_hull_meV_per_atom": 19, "magnetic_order": "antiferromagnetic", "kind_of_order_is_decided_in_this_method": false}, "notes_on_the_results": {"notes": ["By Löwdin's projections, Ta1's d orbitals hold 4.10 electrons, and dxy + dx²−y² − (dxz + dyz)/2 − dz² is −0.18, with z along the axis of Vzz; Ta2's d orbitals hold 4.10 electrons, and dxy + dx²−y² − (dxz + dyz)/2 − dz² is −0.18, with z along the axis of Vzz. These counts move charge from anions to cations, so they compare only between sites with like neighbours, and to about 0.03 electron. A positive imbalance makes Vzz more positive, but uneven p orbitals, which aren't counted, often outweigh it.", "At Fe1, Fe2, Te1, Te2, Te3, Te4, Te5, Te6, Te7 and Te8, a coarser mesh of k-points may change the gradient by up to a quarter, or by 0.04 × 10²¹ V/m² where it is small.", "Where the asymmetry is near 1, Vzz's sign and axis say little.", "The remaining notes are on the crystal's structure and ground state.", "The magnetic order is undecided, since the lowest states are too close to rank with confidence."]}, "run_times": {"this_property": ["r²SCAN+rVV10 single point with electric field gradients, 2 runs (24 atoms, spin-polarised): 6.9 min (162 k-points) and 31 min (312 k-points) on 16 vCPUs (AMD EPYC).", "r²SCAN+rVV10 single point (24 atoms, 162 k-points, spin-polarised): 9.8 min on 16 vCPUs (AMD EPYC).", "Together these used 13 vCPU-hours."]}}